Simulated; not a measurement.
{"formula": "HfSnSi2O7", "space_group": "C2", "property": "Seebeck coefficient against doping and temperature", "of": {"carriers": "holes"}, "method": {"name": "Boltzmann equation at a constant relaxation time, on HSE06's bands with spin–orbit coupling, as our own script fitted them to its levels and r²SCAN's", "program": "The DFT code and BoltzTraP2 26.3.1", "known_error": "In our only tests with gaps over 1 eV in r²SCAN, on three oxides and TiCoSb, whose gaps reach 2.2 eV, it fell short of all 14 measured coefficients, typically by a third."}, "notes": ["BoltzTraP2 interpolated the bands from 282 k-points that symmetry leaves distinct, and misses further points near the edges by about 1 meV.", "Each mass is that of one parabolic band with as many holes and the same conductivity or Seebeck coefficient.", "The values without an axis are for grains of all orientations side by side. In so low a symmetry the axes are the conductivity's principal ones, which are found anew at each doping and temperature.", "While one sign of carrier conducts, the coefficient depends on how the relaxation time changes with energy, and not on its length. The second set of values has scattering in proportion to the density of states, which in doped crystals missed measurements by more, nearly always falling short, and sometimes had the wrong sign.", "Doping only moves the Fermi level in the static crystal's bands, which is crude at 10²¹ per cm³. Phonon drag and polarons are left out, and whether the crystal can be so doped or so heated isn't calculated.", "The remaining notes are on the crystal's structure and ground state.", "The gap in r²SCAN is typically 20 to 30% too narrow, by our tests."], "caution": "Some of these results are doubtful; see the notes after them.", "structure": {"cell": {"a": 7.013, "b": 8.667, "c": 4.661, "beta": 100.49}, "sites": [["Hf", "2a", 0, 0, 0], ["Sn", "2a", 0, 0.3931, 0], ["Si", "4c", 0.2111, 0.6812, 0.428], ["O", "2b", 0, 0.6268, 0.5], ["O", "4c", 0.1373, 0.1926, 0.2632], ["O", "4c", 0.1808, 0.8404, 0.2381], ["O", "4c", 0.2081, 0.0447, 0.7575]], "relaxed_in": "r²SCAN", "starting_structure": "a calculated one from the Open Quantum Materials Database"}, "values": {"net_doping_per_cm3": [1e+18, 1e+19, 1e+20, 1e+21], "seebeck_coefficient_microvolt_per_K": {"300 K": [658, 461, 269, 109], "600 K": [753, 555, 358, 170], "900 K": [793, 595, 397, 201]}, "seebeck_coefficient_with_scattering_by_density_of_states_microvolt_per_K": {"300 K": [579, 382, 195, 59], "600 K": [688, 490, 295, 121], "900 K": [754, 556, 360, 177]}, "seebeck_coefficient_by_axis_microvolt_per_K": {"best conducting": {"300 K": [654, 456, 265, 104], "600 K": [747, 548, 352, 164], "900 K": [786, 588, 390, 194]}, "second": {"300 K": [671, 473, 281, 117], "600 K": [763, 564, 367, 178], "900 K": [799, 601, 403, 206]}, "third": {"300 K": [646, 449, 262, 119], "600 K": [775, 577, 381, 203], "900 K": [832, 633, 436, 244]}}, "conductivity_over_relaxation_time_1e18_per_ohm_m_s": {"300 K": [0.012, 0.12, 1.2, 10], "600 K": [0.0099, 0.099, 0.98, 8.9], "900 K": [0.0081, 0.081, 0.8, 7.4]}, "conductivity_over_relaxation_time_by_axis_1e18_per_ohm_m_s": {"best conducting": {"300 K": [0.025, 0.24, 2.4, 20], "600 K": [0.019, 0.19, 1.9, 16], "900 K": [0.015, 0.15, 1.5, 14]}, "second": {"300 K": [0.011, 0.11, 1.1, 10], "600 K": [0.0093, 0.093, 0.93, 8.7], "900 K": [0.008, 0.079, 0.79, 7.4]}, "third": {"300 K": [0.0018, 0.018, 0.17, 1.4], "600 K": [0.0015, 0.015, 0.15, 1.4], "900 K": [0.0014, 0.014, 0.14, 1.4]}}, "fermi_level_below_the_valence_band_top_eV": {"300 K": [-0.13, -0.07, -0.01, 0.09], "600 K": [-0.33, -0.21, -0.09, 0.05], "900 K": [-0.55, -0.37, -0.19, 0.01]}, "conductivity_mass_in_electron_masses": {"300 K": [2.3, 2.3, 2.3, 2.7], "600 K": [2.9, 2.9, 2.9, 3.2], "900 K": [3.5, 3.5, 3.5, 3.8]}, "seebeck_mass_in_electron_masses": {"300 K": [3.6, 3.6, 3.7, 4.0], "600 K": [3.7, 3.7, 3.7, 3.7], "900 K": [3.4, 3.4, 3.4, 3.2]}, "highest_power_factor_over_relaxation_time_1e10_W_per_m_K2_s": {"300 K": 13, "600 K": 26, "900 K": 30}, "doping_at_that_power_factor_per_cm3": {"300 K": 6e+20, "600 K": 1e+21, "900 K": 1e+21}, "seebeck_coefficient_at_that_power_factor_microvolt_per_K": {"300 K": 136, "600 K": 170, "900 K": 201}, "gap_of_these_bands_eV": 4.13}, "ground_state": {"method": "r²SCAN", "program": "dft", "energy_above_hull_meV_per_atom": 97, "magnetic_order": "none"}, "notes_on_the_results": {"notes": ["The bands are r²SCAN's, corrected by a fit to HSE06's own levels at 59 k-points. Near the edges the fit misses a point that is left out of it by about 1 meV, on average.", "The bands have a gap of 4.13 eV, against a gap of 3.39 eV in r²SCAN with spin–orbit coupling.", "Within 0.3 eV of their top, the valence bands have maxima at the zone-boundary point k = (0, 0, 0.5) (one valley). Here k is in the reciprocal axes of the conventional cell. Valleys with a barrier of under 15 meV between them count as one.", "The highest power factor is sought among the dopings of 10¹⁷ to 10²¹ per cm³ that give the coefficient the carriers' own sign, and leave the Fermi level within 0.5 eV of the gap. At 600 and 900 K it is still rising at one of those limits."]}, "run_times": {"this_property": ["r²SCAN+SOC single point with band energies, 6 runs (11 atoms, 75 k-points): from 5 s (bands at 8 k-points) to 73 s (bands at 100 k-points) on 16 vCPUs, summing to 3.2 min.", "Gaussian-process model of a hybrid's correction to the bands, 3 runs: 1 s each on 4 vCPUs (AMD EPYC), summing to 3 s.", "HSE06+SOC single point with band energies, 2 runs (11 atoms, 24 k-points, light settings): 1.7 min (bands at 20 k-points) and 3.1 min (bands at 28 k-points) on 16 vCPUs (Intel Xeon).", "BoltzTraP2, band interpolation and Boltzmann transport (11 atoms, 6 bands, 282 irreducible k-points): 4 s on 4 vCPUs (AMD EPYC).", "BoltzTraP2, band interpolation and search for valleys (11 atoms, 6 bands, 282 irreducible k-points): 2 s on 4 vCPUs (AMD EPYC).", "Together these used 2.1 vCPU-hours."]}}